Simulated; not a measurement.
{"property": "XPS core-level shifts at a defect", "host": "monoclinic ZrO₂", "formula": "ZrO2", "space_group": "P2_1/c", "defect": "Cl on a site of O next to N on a site of O", "symbol": "Cl_O–N_O(0)", "charge": 0, "series": ["Core-level shifts of Cl in monoclinic ZrO₂", "Core-level shifts of N in monoclinic ZrO₂", "Core-level shifts of the host's atoms around a guest on a site of O next to N on a site of O in monoclinic ZrO₂"], "method": "Every value is calculated by DFT, and not measured, in the plane-wave PAW program VASP 6.6.1. The cell has 144 sites, on a lattice from r²SCAN in our DFT code, with one mean-value k-point, a cutoff of 410 eV and the PAW files Cl_GW, N, O and Zr_sv. The start is the lowest state of this charge in an earlier search of many sites, shapes and spins, in r²SCAN and HSE06. Its relaxation is in the meta-GGA r²SCAN, as a closed shell. That state's bonds, charges and core levels are used to choose at most three atoms, within 5.5 Å of the defect. On that structure, r²SCAN, the screened hybrid HSE06 and the GGA PBEsol give each one's binding energy as the difference of two total energies (ΔSCF), without and with a whole core hole. Its electron leaves the cell, the valence electrons relax, and the atoms and the other core electrons are held. The hole has no spin, and there is no spin–orbit coupling. Such an energy holds a constant of the PAW file, so only its shift is given, from a reference in the same supercell. Our own code aligns each cell with the perfect one by its far atoms' core levels, and takes out the potential of a charged defect's images, as Kumagai and Oba's point charges (Phys. Rev. B 89, 195205) in the crystal's calculated static permittivity. Bader charges are from critic2, with the smooth valence density summed in the whole density's basins, so they can differ from all-electron ones. The warm-ups start from neutral atoms' density, which in a charged cell draws a harmless warning from VASP's mixer (BRMIX).", "definitions": "A positive shift is to a higher binding energy. It's that between two peaks of one sample, with one Fermi level, in the limit of few defects. A defect that moves the Fermi level also moves all the peaks together, which isn't counted. A charged defect's own potential is counted, with no screening by free carriers or by a nearby defect of the other sign. The initial-state part is from the Kohn–Sham core level in the ground state, and the screening part is the rest, which is negative where the electrons screen the hole better than at the reference. The final state is the one that an SCF with a closed shell reached, and there are no satellites, widths or intensities. Few atoms lie beside a dilute defect, so a shift doesn't show that its peak could be seen. A small v is a vacancy.", "lab_check": "This method missed its lab check, whose mark was a mean miss of 25%. On 36 shifts of a host's atom with one or two known bonds changed, r²SCAN's mean miss was 0.63 eV, or 56% of the measured shifts' mean size (59% in HSE06 and 52% in PBEsol). Of the 34 that were measured at 0.3 eV or more, it gave 33 the right sign and 1 almost no shift, but it gave the smaller shift of Si–H in silicon the wrong sign. All are lines of O, C, Si, Ge or As, so no metal's line was checked, and none was measured at a lone defect in a bulk crystal. They are of the same bond at a surface, at an interface or in a film, where its strain, screening and charge differ. Our shift was too large in 13 of the 14 where our defect was charged (mostly O–H), and too small in 15 of the 22 where it was neutral. On 6 shifts between two forms of a guest, mostly in heavily doped or implanted samples, r²SCAN's mean miss was 2.55 eV (89%), with every sign right. Most of that miss is from two shifts in SiO₂ between forms of opposite charge, which it made about 2.5 times too large.", "known_error": "In our tests in r²SCAN, a cell about twice as large moved 35 shifts at 16 charged defects by a mean 0.02 eV (1.5% of their mean size) and at most 0.08, and 12 shifts at 6 neutral ones by a mean 0.04 eV (6%) and at most 0.15, at a deep defect in silicon. A cutoff of 600 eV with harder PAW files for the light elements moved 20 shifts by a mean 0.01 eV (0.7%). Like atoms' core levels in the perfect cells differ by up to 0.04 eV, and mostly by under 0.01, so a shift of under 0.1 eV means little. Searching 61 defects again, with three times the random moves, found a lower state at 7 of their 183 stable charges (4%).", "notes": ["A list of an atom's neighbours stops at twelve or fourteen, and may skip mere contacts, so more atoms can lie within its range of lengths."], "lines": [{"line": "Cl 2p", "atom": "Cl1", "which": "the defect's own Cl", "neighbours_in_r²SCAN": "5 Zr at 2.44 to 3.29 Å and 9 O at 2.63 to 3.04 Å", "Bader_charge_in_r²SCAN_e": -0.69, "against": "the line of Cl_O(+1) in the same crystal", "shift_eV": {"r²SCAN": -0.17, "HSE06": -0.17, "PBEsol": -0.16}, "agreement_between_methods": "The three methods agree on the sign. They span 0.01 eV, or 6% of their mean size.", "parts_in_r²SCAN_eV": {"initial_state": -0.16, "screening": -0.01}, "alignment_and_images_included_in_r²SCAN_eV": -0.15, "reference_sites_in_r²SCAN": [{"neighbours": "5 Zr at 2.43 to 3.29 Å and 9 O at 2.64 to 3.04 Å", "Bader_charge_e": -0.68}]}, {"line": "N 1s", "atom": "N2", "which": "the defect's own N", "neighbours_in_r²SCAN": "4 Zr at 2.12 to 2.21 Å and 4 O at 2.56 to 2.72 Å", "Bader_charge_in_r²SCAN_e": -1.67, "against": "the line of N_O(-1) in the same crystal", "shift_eV": {"r²SCAN": 0.25, "HSE06": 0.26, "PBEsol": 0.24}, "agreement_between_methods": "The three methods agree on the sign. They span 0.02 eV, or 8% of their mean size.", "parts_in_r²SCAN_eV": {"initial_state": 0.27, "screening": -0.02}, "alignment_and_images_included_in_r²SCAN_eV": 0.22, "reference_sites_in_r²SCAN": [{"neighbours": "4 Zr at 2.11 to 2.19 Å and 4 O at 2.59 to 2.72 Å", "Bader_charge_e": -1.68}]}, {"line": "Zr 3d", "atom": "Zr3", "which": "the Zr whose bonds the defect changes most, or one of several such, which is on or near a site of its own, 2.1 Å from the nearest part of the defect", "neighbours_in_r²SCAN": "5 O at 2.05 to 2.21 Å, 1 N at 2.12 Å and 1 Cl at 2.44 Å", "Bader_charge_in_r²SCAN_e": 2.54, "against": "the line of Zr in the perfect crystal", "shift_eV": {"r²SCAN": -0.45, "HSE06": -0.47, "PBEsol": -0.43}, "agreement_between_methods": "The three methods agree on the sign. They span 0.04 eV, or 9% of their mean size.", "parts_in_r²SCAN_eV": {"initial_state": -0.26, "screening": -0.19}, "alignment_and_images_included_in_r²SCAN_eV": 0.08, "reference_sites_in_r²SCAN": [{"neighbours": "7 O at 2.05 to 2.27 Å", "Bader_charge_e": 2.66}]}], "structure_in_r²SCAN": {"shape": "One Cl lies 0.68 Å from a 3-fold site of O, with 3 Zr at 2.44 to 2.63 Å and 9 O at 2.63 to 3.04 Å. One N lies on a 4-fold site of O, with 4 Zr at 2.12 to 2.21 Å and 4 O at 2.56 to 2.72 Å. Those two atoms are 3.47 Å apart. The site of O that holds Cl is of kind 2 of 2, which has 3 Zr at 2.05 to 2.16 Å in the perfect crystal. The site of O that holds N is of kind 1 of 2, which has 4 Zr at 2.15 to 2.27 Å in the perfect crystal.", "largest_force_eV_per_Å": 0.03, "triplet_above_the_closed_shell_at_this_structure_and_k_point_eV": 3.94, "nearest_and_most_shifted_atoms": {"columns": "atom, x, y and z (Å from the defect's middle), Bader charge (e), and initial-state shift (eV; Cl 2p, N 1s, O 1s and Zr 3d) from its own site in the perfect crystal, or for one of the defect's own atoms from its reference", "rows": ["Cl1 1.526 -0.390 -0.721 -0.69 -0.16", "N2 -1.526 0.391 0.722 -1.67 +0.27", "Zr3 -0.749 -1.211 -0.436 +2.54 -0.26", "Zr4 -0.863 1.870 2.110 +2.61 -0.28", "Zr5 -3.101 -0.655 1.764 +2.60 -0.35", "Zr6 -2.629 1.465 -0.870 +2.61 -0.28", "Zr7 2.677 1.739 -1.001 +2.60 +0.14", "O8 -3.887 -0.037 -0.185 -1.30 -0.13", "Zr9 2.093 -0.756 1.821 +2.62 +0.23", "O10 0.607 -2.828 -1.108 -1.30 -0.20", "O11 -1.993 3.003 0.515 -1.35 -0.05", "O12 3.574 0.482 0.745 -1.36 +0.10", "O13 -1.084 0.316 -1.937 -1.35 +0.00", "O14 -1.955 0.372 3.404 -1.35 -0.04", "O15 1.897 1.045 -3.004 -1.30 -0.11", "O16 3.173 -2.281 0.556 -1.36 +0.04", "O17 3.221 3.048 0.496 -1.35 +0.21", "O18 3.662 3.126 -2.148 -1.34 +0.40", "O19 2.730 -2.191 3.169 -1.35 +0.22"]}, "references": {"Cl_O(+1)": "One Cl lies 0.68 Å from a 3-fold site of O, with 3 Zr at 2.43 to 2.63 Å and 9 O at 2.64 to 3.04 Å. The site of O that holds Cl is of kind 2 of 2, which has 3 Zr at 2.05 to 2.16 Å in the perfect crystal.", "N_O(-1)": "One N lies on a 4-fold site of O, with 4 Zr at 2.11 to 2.19 Å and 4 O at 2.59 to 2.72 Å. The site of O that holds N is of kind 1 of 2, which has 4 Zr at 2.15 to 2.27 Å in the perfect crystal."}, "primitive_cell_Å": ["5.1534 0.0000 -0.0098", "0.0000 5.2249 0.0000", "-0.8617 0.0000 5.2606"], "supercell_matrix": [[-1, -2, -1], [1, -2, 1], [-2, 1, 1]], "nearest_image_Å": 12.5}, "run_times": ["r²SCAN relaxation in VASP, with core levels and a triplet's single point, 3 runs (144 atoms): 720 to 2,804 s each on 16 vCPUs (AMD EPYC, Intel Xeon).", "r²SCAN relaxation of the perfect cell in VASP, with core levels and Bader charges (144 atoms): 405 s on 16 vCPUs (AMD EPYC).", "r²SCAN single point in VASP, and its Bader charges in critic2, 4 runs (144 atoms): 221 to 341 s each on 16 vCPUs (AMD EPYC, Intel Xeon).", "r²SCAN single points without a core hole and with each, in VASP, from a semilocal warm-up, 5 runs (144 atoms): 319 to 744 s each on 16 vCPUs (AMD EPYC, Intel Xeon).", "HSE06 single point without a core hole, in VASP, from a semilocal warm-up, 4 runs (144 atoms): 642 to 1,479 s each on 16 vCPUs (AMD EPYC, Intel Xeon).", "HSE06 single point with a core hole, in VASP, from a semilocal warm-up, 8 runs (144 atoms): 841 to 1,559 s each on 16 vCPUs (AMD EPYC).", "PBEsol single points without a core hole and with each, in VASP, from a semilocal warm-up, 5 runs (144 atoms): 167 to 523 s each on 16 vCPUs (AMD EPYC).", "PBEsol single point without a core hole, in VASP, from a semilocal warm-up (144 atoms): 140 s on 16 vCPUs (AMD EPYC)."]}